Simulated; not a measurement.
{"formula": "CuZn(SO4)2", "space_group": "P2_1/c", "property": "refractive index and optical absorption", "method": {"name": "r²SCAN by independent particles, moved to HSE06's gap, without excitons, local fields, phonons or spin–orbit coupling", "program": "dft", "known_error": "We have no test on magnets, and in our tests on 54 other crystals with direct gaps over 1.2 eV, it missed the refractive index measured below the gap by 3% on average."}, "notes": ["The onsets share the error of HSE06's gap. In our tests on nine magnetic oxides of copper, HSE06's gap was always wider than the measured one, by 1.4 eV on average.", "Coordinates of k are in the reciprocal axes of the conventional cell.", "The remaining notes are on the crystal's structure and ground state.", "r²SCAN can choose the wrong magnetic order, or give one to a crystal that really has none."], "caution": "Some of these results are doubtful; see the notes after them.", "values": {"refractive_index_at_long_wavelengths": 1.71, "electronic_permittivity": 2.92, "refractive_index_at_589_nm": 1.73, "refractive_index_at_589_nm_by_polarisation": {"perpendicular to the bc plane": 1.68, "along b": 1.74, "along c": 1.78}, "birefringence_at_long_wavelengths": 0.083, "birefringence_at_589_nm": 0.103, "abbe_number": 33, "onset_of_direct_absorption_at_1_per_μm_eV": 3.96, "onset_above_band_gap_eV": 0.04, "onset_of_direct_absorption_at_10_per_μm_eV": 4.11, "direct_absorption_at_589_nm_per_μm": 0, "efficiency_of_an_ideal_solar_cell_0.5_μm_thick_by_direct_absorption_percent": 0.0}, "structure": {"cell": {"a": 4.84, "b": 8.463, "c": 7.94, "beta": 122.04}, "sites": [["Cu", "2a", 0, 0, 0], ["Zn", "2d", 0.5, 0, 0.5], ["S", "4e", 0.1871, 0.1825, 0.7262], ["O", "4e", 0.124, 0.6364, 0.9496], ["O", "4e", 0.1844, 0.1385, 0.2404], ["O", "4e", 0.2354, 0.122, 0.9141], ["O", "4e", 0.4643, 0.1324, 0.7119]], "relaxed_in": "r²SCAN", "starting_structure": "a guess, made by putting other elements into another crystal's structure, and relaxing or resizing it with learned potentials"}, "ground_state": {"method": "r²SCAN", "program": "dft", "energy_above_hull_meV_per_atom": 0, "magnetic_order": "antiferromagnetic"}, "notes_on_the_results": {"notes": ["Every transition is moved up by 2.29 eV, which makes the least direct gap 3.93 eV, as in HSE06. That is also its band gap.", "The transition across r²SCAN's least direct gap, at the zone-boundary point k = (0.5, 0.5, −0.5), is forbidden or nearly so: its Kane energy 2|p|²/m is under 0.01 eV. No transition at that point up to 3.0 eV higher has a mean Kane energy of 1 eV.", "The polarisations' onsets lie close together: their spread, from where one reaches 1 per μm to where all do, is 0.07 eV.", "Up to 11 eV, the mean ε₂, smoothed, has peaks of 0.84 at 4.2 eV, 1.6 at 4.7 eV and 0.41 at 6.9 eV.", "The shift exceeds the gap that it corrects, so the strength of the absorption near the edge is uncertain. Where that absorption is strong, the index is uncertain too, even at long wavelengths. In a magnet one shift for all transitions is crude, and those within an ion's own shell, which colour many such crystals, are missing. Local fields, which are strong in a molecule or a molecular ion, would lower the index most along its bonds, and can halve the birefringence.", "The remaining notes are on the crystal's structure and ground state.", "Without a U, the gap in r²SCAN of a compound with moments on an open d shell can be several times too narrow."]}, "run_times": {"this_property": ["HSE06 single point with band energies (24 atoms, 24 k-points, bands at 7 k-points, spin-polarised): 67 s on 16 vCPUs (AMD EPYC).", "r²SCAN single point with independent-particle optics, 2 runs (24 atoms, 144 k-points, spin-polarised): 72 s (1 k-point for the optics, 33 empty bands) and 15 min (64 empty bands) on 16 vCPUs (AMD EPYC).", "Together these used 4.5 vCPU-hours."]}}